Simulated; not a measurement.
{"formula": "Y4NiTe3", "space_group": "Cmmm", "property": "magnetic ground state among collinear orders", "method": {"name": "r²SCAN+rVV10", "program": "dft", "known_error": "On metals of V to Ni other than oxides and halides in our tests, it told rightly whether a magnet has a net moment or is an antiferromagnet in 82 of 96, made strong magnets' net moments 14% too large on average, and gave moments to 13 of 22 that have no magnetic order. Its competing phases and elements may have used any of our builds. Put on one zero, their energies agreed within 0.13 meV per atom in nine of ten, but about one magnetic run in fifty ended in another state."}, "notes": ["The moments are spins alone, and a site's is that within a sphere whose radius is about 0.4 of its atom's shortest bond.", "A label such as Y2 counts that element's sites, in the structure's order.", "The values with spin–orbit coupling rest on a further run, with no atom moved and the spins started along c. All the others leave it out.", "Plain r²SCAN's moments in the antiferromagnetic metals that we tested were about right where the measured ones are large, but 1 to 2 μB too high where those are about 2 μB or less. Plain r²SCAN also gives moments, small or large, to many metals that have no magnetic order."], "caution": "Some of these results are doubtful; see the notes after them.", "values": {"magnetic_order": "antiferromagnetic", "kind_of_order_is_decided_in_this_method": true, "net_moment_μB_per_formula_unit": 0.0, "site_moments_μB": {"Y2": [0.12, -0.12], "Ni": [0.24, -0.24]}, "with_spin_orbit": {"sizes_of_spin_moments_μB": {"Ni": 0.23}}, "without_it_on_the_same_k_points": {"sizes_of_spin_moments_μB": {"Ni": 0.24}}, "list_of_orders": [{"order": "the ground state's order (spins opposed in all of the Ni–Ni pairs at 4.13 Å)", "energy_meV_per_magnetic_atom": -16.8}, {"order": "no moments", "energy_meV_per_magnetic_atom": 0}]}, "structure": {"cell": {"a": 8.805, "b": 12.128, "c": 4.146}, "sites": [["Y", "4g", 0.2854, 0, 0], ["Y", "4j", 0, 0.2739, 0.5], ["Ni", "2c", 0.5, 0, 0.5], ["Te", "2d", 0, 0, 0.5], ["Te", "4e", 0.25, 0.25, 0]], "relaxed_in": "r²SCAN+rVV10", "starting_structure": "a calculated one from the Alexandria database"}, "ground_state": {"method": "r²SCAN+rVV10", "program": "dft", "energy_above_hull_meV_per_atom": 69}, "notes_on_the_results": {"notes": ["By their coarse meshes of k-points, the list's energies can be several meV off.", "Spins are opposed in all of the Ni–Y2 pairs at 2.74 Å. The pairs that Te bridges at over 140° are Y–Te–Y at 6.08 Å (180°), all opposed; and Y–Te–Y at 6.64 Å (180°), all parallel. Only some starts reach its moments, and DFT often gives such a metal moments that the real one lacks, so this one's may not be real.", "This is the lowest state found from eight collinear starts. The list's distances and energies, per magnetic atom, are from rougher runs with fewer k-points, on the structure relaxed from parallel spins. With the two compared states relaxed and with the full k-points, this state lies 19.0 meV per magnetic atom below the state without moments. The atoms that count as magnetic here are half of the Y and all of the Ni."]}}